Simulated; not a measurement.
{"formula": "MnCuAl2", "space_group": "P4/mmm", "property": "relaxed structure and formation energy", "method": {"name": "r²SCAN", "program": "dft", "known_error": "On magnetic metals in our tests, it missed measured formation enthalpies by 0.08 eV per atom and volumes by 2% on average. Its competing phases and elements may have used any of our builds. Put on one zero, their energies agreed within 0.13 meV per atom in nine of ten, but about one magnetic run in fifty ended in another state."}, "notes": ["The hull is built from a list of measured and predicted phases of these elements, in the same method. Most of those were relaxed by a learned potential and then loosely by DFT, which in a few left the potential's cell as it was.", "In our tests the cohesive energies of 22 transition metals missed by 0.4 eV per atom on average, and a compound carries its elements' errors in proportion.", "The states at the Fermi level are averaged over about 0.1 eV.", "The formation energy is relative to antiferromagnetic δ-Mn (lower in r²SCAN than its usual form), fcc Cu and fcc Al.", "r²SCAN can give a metal moments that are too large, or that the real one lacks, and can choose the wrong order."], "values": {"formation_energy_eV_per_atom": -0.283, "energy_above_hull_meV_per_atom": 0, "cohesive_energy_eV_per_atom": 3.86, "band_gap_eV": 0.0, "states_at_fermi_level_per_eV_per_atom": 0.34, "unenhanced_sommerfeld_coefficient_mJ_per_K2_per_mol_of_atoms": 0.81, "density_g_per_cm3": 5.39, "volume_Å3_per_atom": 13.29, "magnetic_order": "ferromagnetic", "kind_of_order_is_decided_in_this_method": true, "net_moment_μB_per_formula_unit": 2.83, "dimensions_of_bonding": 3, "is_polar": false, "nearest_neighbours_Å": {"Cu–Al": 2.62, "Mn–Al": 2.62}, "neighbours": {"Mn": "8 Al at 2.62 Å and 4 Cu at 2.77 Å [cuboctahedron]", "Cu": "8 Al at 2.62 Å and 4 Mn at 2.77 Å [cuboctahedron]", "Al": "4 Mn at 2.62 Å, 4 Cu at 2.62 Å and 4 Al at 2.77 Å [cuboctahedron]"}, "shortest_distances_of_other_pairs_Å": {"Mn–Mn": 3.47, "Cu–Cu": 3.47}, "lowest_mixture_of_other_formulas": [{"formula": "CuAl", "space_group": "C2/m", "share_of_atoms": 0.5, "formation_energy_eV_per_atom": -0.238, "structure_is_from": "the Materials Project"}, {"formula": "MnAl", "space_group": "P4/mmm", "share_of_atoms": 0.5, "formation_energy_eV_per_atom": -0.324, "structure_is_from": "the Materials Project"}], "energy_above_that_mixture_meV_per_atom": -2}, "structure": {"cell": {"a": 3.915, "c": 3.468}, "sites": [["Mn", "1a", 0, 0, 0], ["Cu", "1c", 0.5, 0.5, 0], ["Al", "2e", 0, 0.5, 0.5]], "relaxed_in": "r²SCAN", "before_relaxation": {"source": "a calculated one from the Alexandria database", "space_group": "Cmmm", "cell": {"a": 5.609, "b": 6.779, "c": 2.774}, "sites": [["Mn", "2a", 0, 0, 0], ["Cu", "2b", 0.5, 0, 0], ["Al", "4f", 0.25, 0.25, 0.5]]}}, "notes_on_the_results": {"notes": ["DFT reaches this structure both by itself and after a learned potential has taken the relaxation's first steps. No distortion of lower symmetry was looked for, except any that an order of spins or orbitals brings, so the crystal may be unstable against one.", "The crystal's relaxation began in space group Cmmm with 4 atoms in the primitive cell, and ended within 0.03 Å of the higher symmetry of space group P4/mmm."]}, "run_times": {"relaxation_and_ground_state": ["The learned potential PET-OMat, first guess at the structure, which DFT may not use (4 atoms): 9 s on 4 vCPUs (AMD EPYC).", "r²SCAN single point, 19 runs (spin-polarised): from 6 s (4 atoms, 168 k-points) to 40 s (16 atoms, 196 k-points, light settings) on 4 vCPUs (Intel Xeon), summing to 5.8 min.", "r²SCAN single point, 2 runs (16 atoms, spin-polarised): 10 s (400 k-points) and 11 s (256 k-points, light settings) on 16 vCPUs (AMD EPYC).", "r²SCAN relaxation, 10 runs (spin-polarised): from 5 s (4 atoms, 800 k-points, 7 steps) to 26 s (8 atoms, 7×7×7 k-mesh, 6 steps) on 16 vCPUs, summing to 2.3 min.", "r²SCAN relaxation, 2 runs (4 atoms, spin-polarised): 14 s (686 k-points, 2 steps) and 19 s (250 k-points, 5 steps) on 4 vCPUs (Intel Xeon).", "r²SCAN single point with band energies (4 atoms, 3,744 k-points, bands at 356 k-points, spin-polarised): 7 s on 16 vCPUs (AMD EPYC).", "Together these used 70 vCPU-minutes."]}}